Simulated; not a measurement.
{"formula": "Na3Ac2BiS6", "space_group": "C2/m", "property": "band gap", "method": {"name": "HSE06, without phonons or spin–orbit coupling, but for the values that name the coupling", "program": "dft", "known_error": "In our tests on 56 compounds of Tl, Pb or Bi, HSE06 without spin–orbit coupling missed the measured gap by 0.5 eV on average, and was usually too wide."}, "notes": ["HSE06's band edges were sought on its k-mesh, at points where the ground state's bands lie at or near their edges, and where its own levels pointed to a narrower gap. So a place that symmetry doesn't fix is usually taken from those bands, and is only rough.", "The change that spin–orbit coupling makes to the gap is from HSE06 made self-consistent with it.", "In our tests on 16 gaps under 4 eV, HSE06 with the coupling was 0.2 eV narrower than measured on average, and it can be 1 eV narrower in an ionic crystal.", "Coordinates of k are in the reciprocal axes of the conventional cell."], "structure": {"cell": {"a": 7.339, "b": 12.72, "c": 7.061, "beta": 110.12}, "sites": [["Na", "2a", 0, 0, 0], ["Na", "4g", 0, 0.3401, 0], ["Bi", "2d", 0, 0.5, 0.5], ["Ac", "4h", 0, 0.1673, 0.5], ["S", "4i", 0.2588, 0, 0.741], ["S", "8j", 0.2418, 0.3398, 0.7457]], "relaxed_in": "r²SCAN+rVV10", "starting_structure": "a calculated one from the Alexandria database"}, "values": {"band_gap_eV": 3.59, "gap_type": "indirect", "valence_top_at": "near k = (0.25, 0, 0.3)", "conduction_bottom_at": "near k = (0.48, 0.54, −0.48)", "least_direct_gap_eV": 3.87, "least_direct_gap_at": "near k = (0.25, 0, 0.3)", "band_gap_with_spin_orbit_eV": 2.9, "least_direct_gap_with_spin_orbit_eV": 2.99}, "ground_state": {"method": "r²SCAN+rVV10", "program": "dft", "energy_above_hull_meV_per_atom": 5, "band_gap_eV": 3.17, "band_gap_with_spin_orbit_eV": 2.5, "magnetic_order": "none"}, "run_times": {"this_property": ["HSE06 single point with band energies, 2 runs (12 atoms): 15 s (3×3×3 k-mesh, bands at 10 k-points) and 29 s (18 k-points, bands at 3 k-points) on 16 vCPUs.", "HSE06+SOC single point with band energies (12 atoms, 18 k-points, bands at 3 k-points): 8.7 min on 32 vCPUs (Intel Xeon).", "Together these used 4.9 vCPU-hours."]}}